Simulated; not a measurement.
{"material": "Hf₃Rh₅ on InAlAs₂(001)", "family": "metallic compounds on III–V and II–VI semiconductors", "design": {"semiconductor": "InAlAs2", "face": "(001)", "contact": "Hf3Rh5"}, "name": "Hf₃Rh₅ on InAlAs₂(001)", "semiconductor": "InAlAs2", "semiconductor_face": "(001)", "contact": "Hf3Rh5", "contact_structure": "relaxed from COD 1523697", "contact_space_group": "Pbam", "spin": "none, so any magnetic order is left out", "terminating_element": null, "segregated_element": null, "method": "Periodic cells of alternating semiconductor and contact, each with two interfaces and its own orientation of the contact, which takes the strain. The learned potential PET-MAD chose each cell's endings and arrangement. Our DFT code then relaxed all but the semiconductor's middle in r²SCAN (PAW, 480 eV). A barrier joins r²SCAN's Fermi level to the bulk's HSE06 band edges through the electrostatic potential in that middle, with spin–orbit coupling in the valence edge. It and the interface energy are means of the cell's two interfaces. The interface energy is against the bulk semiconductor and the strained contact, whose strain energy is the learned potential's, at the chemical potentials given, which are in the middle of any range that is left free, and against the pure element for any added atoms. That with no reservoir has each cell at the potentials that favour it least, of those that the two crystals allow with the difference between the two mixed elements held as given. A relaxation has settled once its forces are under 0.12 eV/Å and the next step promises under 0.03 eV, or once they are under 0.35 eV/Å and two steps have gained under 0.03 eV.", "check_against_measurements": {"summary": "This method failed its comparison with measurements on such contacts. Against 47 published barriers of cleanly laid contacts on III–V crystals, nearly all pure metals and two on an antimony-covered face, it was 0.30 eV off (root mean square), and 0.19 eV too low on average. The difference between two contacts on one crystal was 0.22 eV off, which is worse than the 0.17 eV of predicting none, though the difference between two semiconductors under one metal did beat that. These compounds, the ordered alloys and interface energies are unchecked. So these values are this method's, and aren't known to be a real contact's.", "properties": {}}, "notes": ["arsenic's chemical potential is against its layers as r²SCAN relaxed them, which lie much further apart than in grey arsenic", "every interface is clean and at 0 K; the search lets the outer 3 to 4 Å of each crystal mix, which for a reactive metal can take up most or all of the contact, as that may be only 11 Å thick", "the search is short and can miss the lowest arrangement, and the barriers have no image lowering or band bending", "the k-mesh is shifted to leave out the zone's centre, so states at a band's very edge aren't sampled; a negative barrier means that the Fermi level lies in the band, and its size is rough", "VASP supplied the band edges' small steps from the k-mesh to the true extrema, and the spin–orbit shift", "the two mixed elements' chemical potentials differ as the energies of formation of InAs and AlAs do, or as nearly as the contact allows", "InAlAs₂ is an ordered crystal, which stands for the alloy with equal parts"], "caution": "Some of these results are doubtful; see the notes after them.", "electron_barrier_eV": 0.46, "hole_barrier_eV": 0.9, "hse06_band_gap_eV": 1.36, "interface_energy_J_per_m2": 0.79, "interface_energy_with_no_reservoir_J_per_m2": 1.24, "values_are": "means over the cells", "cells_without_a_result": 0, "barrier_standard_error_eV": 0.14, "barrier_standard_error_is": "from the difference between a cell's two interfaces", "chemical_potentials_against_the_elements_eV": {"In": -0.37, "Al": -0.85, "As": -0.37, "Hf": -1.26, "Rh": -0.76}, "cells": [{"contact_face": "(110)", "contact_strains_percent": [2.3, -2.6], "area_angstrom2": 103.6, "formula": "Al25As55Hf32In25Rh60", "electron_barrier_eV": 0.56, "hole_barrier_eV": 0.8, "interface_energy_J_per_m2": 0.72, "rough_electron_barriers_at_the_semiconductors_upper_and_lower_faces_from_the_field_in_its_middle_eV": [0.77, 0.35], "k_mesh": [4, 2, 1], "largest_force_eV_per_angstrom": 0.092, "relaxation_settled": true, "thickest_mixed_layer_angstrom": 0.0, "contact_atoms": 92, "contact_atoms_over_3.6_angstrom_from_the_semiconductors": 53, "structure_from_the_learned_potential": {"lattice_angstrom": [[8.311, 0.0, 0.0], [0.0, 12.467, 0.0], [-4.158, 5.101, 39.566]], "species": ["Rh", "Rh", "Rh", "Rh", "Rh", "Rh", "Hf", "Hf", "Rh", "Rh", "Hf", "Hf", "Rh", "Rh", "Rh", "Rh", "Hf", "Hf", "Rh", "Rh", "Rh", "Rh", "As", "As", "As", "As", "Al", "As", "As", "In", "In", "In", "In", "In", "In", "As", "As", "As", "As", "As", "As", "Al", "Al", "Al", "Al", "Al", "Al", "As", "As", "As", "As", "As", "As", "In", "In", "In", "In", "In", "In", "As", "As", "As", "As", "As", "As", "Al", "Al", "Al", "Al", "Al", "Al", "As", "As", "As", "As", "As", "As", "In", "In", "In", "In", "In", "In", "As", "As", "As", "As", "As", "As", "Al", "Al", "Al", "Al", "Al", "Al", "As", "As", "As", "As", "As", "As", "In", "In", "In", "In", "In", "In", "As", "As", "As", "As", "As", "As", "Al", "Al", "In", "Al", "Al", "As", "As", "As", "Al", "Al", "As", "As", "As", "Rh", "Rh", "As", "Rh", "Rh", "Hf", "Hf", "Rh", "Rh", "Rh", "Rh", "Hf", "Hf", "Rh", "Rh", "Rh", "Rh", "Hf", "Hf", "Rh", "Rh", "Rh", "Rh", "Hf", "Hf", "Rh", "Rh", "Rh", "Rh", "Hf", "Hf", "Hf", "Hf", "Rh", "Rh", "Rh", "Rh", "Hf", "Hf", "Rh", "Rh", "Rh", "Rh", "Hf", "Hf", "Rh", "Rh", "Rh", "Rh", "Hf", "Hf", "Rh", "Rh", "Rh", "Rh", "Hf", "Hf", "Rh", "Rh", "Rh", "Rh", "Hf", "Hf", "Hf", "Hf", "Rh", "Rh", "Rh", "Rh", "Hf", "Hf"], "cartesian_positions_angstrom": [[0.021, -0.026, -15.659], [4.176, -0.018, -15.663], [2.096, 4.597, -15.542], [6.259, 4.596, -15.543], [6.272, 7.967, -14.801], [2.082, 7.966, -14.8], [4.178, 6.202, -14.806], [0.022, 6.22, -14.783], [2.111, 1.867, -14.69], [6.246, 1.868, -14.688], [4.175, 9.912, -14.654], [0.021, 9.882, -14.614], [2.094, 11.59, -13.922], [6.252, 11.59, -13.924], [0.024, 3.653, -13.701], [4.18, 3.655, -13.591], [0.024, 0.846, -13.191], [4.18, 0.834, -13.18], [2.132, 5.741, -12.994], [6.219, 5.742, -12.992], [4.179, 7.909, -12.806], [0.021, 7.828, -12.684], [2.091, 9.307, -12.621], [6.263, 9.31, -12.625], [6.304, 3.396, -12.458], [2.055, 3.393, -12.462], [4.174, 5.594, -11.706], [6.271, -0.047, -11.572], [2.102, -0.043, -11.572], [1.71, 6.662, -10.579], [6.607, 6.694, -10.58], [6.229, 2.158, -10.11], [2.069, 2.162, -10.109], [2.08, 10.275, -10.091], [6.25, 10.268, -10.09], [4.152, 6.242, -8.998], [0.0, 6.292, -8.595], [8.307, 2.141, -8.534], [4.152, 2.135, -8.542], [0.01, 10.328, -8.506], [4.165, 10.327, -8.528], [0.005, -0.005, -7.243], [8.308, 4.23, -7.207], [8.319, 8.284, -7.158], [4.16, -0.012, -7.232], [4.153, 4.306, -7.345], [4.162, 8.189, -7.338], [6.24, 0.004, -5.909], [6.202, 4.183, -5.928], [6.202, 8.283, -5.908], [2.08, 0.004, -5.909], [2.105, 4.182, -5.928], [2.122, 8.283, -5.908], [6.233, 10.389, -4.298], [6.233, 2.078, -4.298], [6.233, 6.233, -4.298], [2.078, 10.389, -4.298], [2.078, 2.078, -4.298], [2.078, 6.233, -4.298], [0.0, 10.389, -2.695], [0.0, 2.078, -2.695], [0.0, 6.233, -2.695], [4.156, 10.389, -2.695], [4.156, 2.078, -2.695], [4.156, 6.233, -2.695], [0.0, 0.0, -1.348], [8.311, 4.156, -1.348], [8.311, 8.311, -1.348], [4.156, 0.0, -1.348], [4.156, 4.156, -1.348], [4.156, 8.311, -1.348], [6.233, 0.0, 0.0], [6.233, 4.156, 0.0], [6.233, 8.311, 0.0], [2.078, 0.0, 0.0], [2.078, 4.156, 0.0], [2.078, 8.311, 0.0], [6.233, 10.389, 1.603], [6.233, 2.078, 1.603], [6.233, 6.233, 1.603], [2.078, 10.389, 1.603], [2.078, 2.078, 1.603], [2.078, 6.233, 1.603], [0.0, 10.389, 3.206], [0.0, 2.078, 3.206], [0.0, 6.233, 3.206], [4.156, 10.389, 3.206], [4.156, 2.078, 3.206], [4.156, 6.233, 3.206], [0.0, 0.0, 4.554], [8.311, 4.156, 4.554], [8.311, 8.311, 4.554], [4.156, 0.0, 4.554], [4.156, 4.156, 4.554], [4.156, 8.311, 4.554], [6.232, -0.011, 5.895], [6.223, 4.14, 5.848], [6.234, 8.33, 5.947], [2.08, -0.049, 5.925], [2.087, 4.182, 5.884], [2.077, 8.353, 5.948], [2.274, 2.081, 7.428], [6.035, 2.084, 7.446], [6.237, 6.179, 7.459], [2.085, 6.257, 7.513], [6.181, 10.437, 7.567], [2.108, 10.391, 7.654], [0.005, 2.351, 8.73], [4.174, 6.054, 9.086], [8.292, 6.315, 9.093], [8.256, 10.365, 9.257], [4.195, 10.233, 9.272], [4.152, 1.693, 9.191], [4.169, 3.884, 10.193], [8.313, 4.214, 10.287], [8.297, 0.429, 10.409], [4.806, 8.039, 10.397], [7.403, 8.128, 10.545], [2.119, 8.638, 11.312], [6.269, 3.686, 11.659], [2.056, 3.702, 11.675], [4.247, 10.571, 11.744], [8.287, 10.44, 11.86], [2.067, 0.302, 12.446], [6.276, 0.212, 12.458], [6.246, 6.768, 12.765], [4.127, 8.159, 12.845], [0.084, 8.13, 12.857], [2.104, 6.575, 12.927], [2.118, 10.359, 13.053], [6.245, 10.304, 13.143], [4.186, 2.671, 13.299], [8.303, 2.678, 13.338], [4.172, 12.351, 13.69], [0.023, 12.328, 13.807], [6.245, 4.49, 14.0], [2.099, 4.369, 14.066], [4.193, 6.102, 14.834], [0.0, 6.093, 14.84], [6.246, 1.676, 14.806], [2.1, 1.648, 14.804], [6.25, 8.028, 14.936], [2.104, 8.083, 14.969], [4.189, 9.829, 14.982], [0.01, 9.814, 14.995], [2.11, 11.388, 15.683], [6.242, 11.426, 15.704], [4.186, 3.537, 15.774], [0.008, 3.547, 15.801], [0.025, 0.668, 16.373], [4.171, 0.669, 16.356], [6.248, 5.629, 16.584], [2.097, 5.647, 16.566], [0.012, 7.688, 16.984], [4.185, 7.686, 16.984], [6.25, 9.253, 17.435], [2.102, 9.245, 17.437], [6.247, 3.009, 17.339], [2.102, 3.021, 17.321], [0.02, 10.805, 17.748], [4.174, 10.811, 17.75], [6.249, 0.392, 18.111], [2.1, 0.394, 18.105], [0.022, 5.351, 18.35], [4.17, 5.352, 18.35], [0.024, 2.453, 18.805], [4.169, 2.451, 18.809], [6.252, 7.065, 19.05], [2.096, 7.063, 19.049], [0.019, 8.686, 19.834], [4.176, 8.685, 19.836], [6.252, 10.562, 19.862], [2.096, 10.564, 19.86], [6.252, 4.32, 19.86], [2.096, 4.316, 19.861], [0.019, 12.429, 19.894], [4.175, 12.428, 19.895], [6.251, 1.573, 20.674], [2.095, 1.572, 20.672], [0.02, 6.191, 20.913], [4.175, 6.189, 20.909], [0.019, 3.284, 21.375], [4.175, 3.284, 21.378], [6.256, 8.253, 21.602], [2.092, 8.254, 21.601], [0.02, 10.31, 21.969], [4.175, 10.308, 21.966], [6.248, 11.864, 22.316], [2.101, 11.864, 22.314], [6.252, 5.614, 22.383], [2.097, 5.614, 22.385], [0.018, 0.963, 22.737], [4.174, 0.97, 22.741], [6.248, 2.994, 23.15], [2.098, 2.994, 23.148], [0.019, 7.976, 23.347], [4.174, 7.968, 23.332]]}, "structure_relaxed_in_r2scan": {"lattice_angstrom": [[8.311, 0.0, 0.0], [0.0, 12.467, 0.0], [-4.155, 5.045, 39.538]], "species": ["Rh", "Rh", "Rh", "Rh", "Rh", "Rh", "Hf", "Hf", "Rh", "Rh", "Hf", "Hf", "Rh", "Rh", "Rh", "Rh", "Hf", "Hf", "Rh", "Rh", "Rh", "Rh", "As", "As", "As", "As", "Al", "As", "As", "In", "In", "In", "In", "In", "In", "As", "As", "As", "As", "As", "As", "Al", "Al", "Al", "Al", "Al", "Al", "As", "As", "As", "As", "As", "As", "In", "In", "In", "In", "In", "In", "As", "As", "As", "As", "As", "As", "Al", "Al", "Al", "Al", "Al", "Al", "As", "As", "As", "As", "As", "As", "In", "In", "In", "In", "In", "In", "As", "As", "As", "As", "As", "As", "Al", "Al", "Al", "Al", "Al", "Al", "As", "As", "As", "As", "As", "As", "In", "In", "In", "In", "In", "In", "As", "As", "As", "As", "As", "As", "Al", "Al", "In", "Al", "Al", "As", "As", "As", "Al", "Al", "As", "As", "As", "Rh", "Rh", "As", "Rh", "Rh", "Hf", "Hf", "Rh", "Rh", "Rh", "Rh", "Hf", "Hf", "Rh", "Rh", "Rh", "Rh", "Hf", "Hf", "Rh", "Rh", "Rh", "Rh", "Hf", "Hf", "Rh", "Rh", "Rh", "Rh", "Hf", "Hf", "Hf", "Hf", "Rh", "Rh", "Rh", "Rh", "Hf", "Hf", "Rh", "Rh", "Rh", "Rh", "Hf", "Hf", "Rh", "Rh", "Rh", "Rh", "Hf", "Hf", "Rh", "Rh", "Rh", "Rh", "Hf", "Hf", "Rh", "Rh", "Rh", "Rh", "Hf", "Hf", "Hf", "Hf", "Rh", "Rh", "Rh", "Rh", "Hf", "Hf"], "cartesian_positions_angstrom": [[0.016, -0.017, -15.651], [4.172, -0.012, -15.655], [2.094, 4.58, -15.566], [6.248, 4.58, -15.567], [6.277, 7.983, -14.788], [2.068, 7.982, -14.789], [4.171, 6.207, -14.856], [0.017, 6.217, -14.837], [2.098, 1.876, -14.662], [6.245, 1.876, -14.66], [4.172, 9.951, -14.599], [0.017, 9.912, -14.557], [2.09, 11.582, -13.883], [6.253, 11.581, -13.885], [0.016, 3.712, -13.739], [4.171, 3.711, -13.639], [0.017, 0.844, -13.174], [4.171, 0.845, -13.162], [2.117, 5.771, -13.041], [6.225, 5.769, -13.044], [4.173, 7.901, -12.836], [0.017, 7.814, -12.692], [2.089, 9.27, -12.578], [6.257, 9.271, -12.578], [6.299, 3.43, -12.461], [2.043, 3.431, -12.461], [4.17, 5.656, -11.763], [6.259, -0.014, -11.548], [2.087, -0.015, -11.545], [1.683, 6.681, -10.609], [6.646, 6.69, -10.616], [6.239, 2.19, -10.12], [2.075, 2.19, -10.119], [2.081, 10.332, -10.069], [6.237, 10.334, -10.069], [4.158, 6.227, -8.997], [0.002, 6.233, -8.6], [8.313, 2.123, -8.537], [4.157, 2.134, -8.55], [0.003, 10.31, -8.498], [4.159, 10.317, -8.511], [0.003, -0.013, -7.244], [8.31, 4.188, -7.192], [8.315, 8.247, -7.175], [4.158, -0.006, -7.241], [4.155, 4.295, -7.347], [4.16, 8.17, -7.338], [6.237, 0.003, -5.904], [6.2, 4.178, -5.915], [6.2, 8.28, -5.907], [2.079, 0.003, -5.904], [2.11, 4.178, -5.915], [2.118, 8.28, -5.907], [6.233, 10.389, -4.298], [6.233, 2.078, -4.298], [6.233, 6.233, -4.298], [2.078, 10.389, -4.298], [2.078, 2.078, -4.298], [2.078, 6.233, -4.298], [0.0, 10.389, -2.695], [0.0, 2.078, -2.695], [0.0, 6.233, -2.695], [4.156, 10.389, -2.695], [4.156, 2.078, -2.695], [4.156, 6.233, -2.695], [0.0, 0.0, -1.348], [8.311, 4.156, -1.348], [8.311, 8.311, -1.348], [4.156, 0.0, -1.348], [4.156, 4.156, -1.348], [4.156, 8.311, -1.348], [6.233, 0.0, 0.0], [6.233, 4.156, 0.0], [6.233, 8.311, 0.0], [2.078, 0.0, 0.0], [2.078, 4.156, 0.0], [2.078, 8.311, 0.0], [6.233, 10.389, 1.603], [6.233, 2.078, 1.603], [6.233, 6.233, 1.603], [2.078, 10.389, 1.603], [2.078, 2.078, 1.603], [2.078, 6.233, 1.603], [0.0, 10.389, 3.206], [0.0, 2.078, 3.206], [0.0, 6.233, 3.206], [4.156, 10.389, 3.206], [4.156, 2.078, 3.206], [4.156, 6.233, 3.206], [0.0, 0.0, 4.554], [8.311, 4.156, 4.554], [8.311, 8.311, 4.554], [4.156, 0.0, 4.554], [4.156, 4.156, 4.554], [4.156, 8.311, 4.554], [6.231, -0.008, 5.893], [6.224, 4.156, 5.846], [6.234, 8.351, 5.947], [2.082, -0.046, 5.925], [2.089, 4.196, 5.878], [2.082, 8.375, 5.94], [2.276, 2.094, 7.43], [6.039, 2.094, 7.449], [6.237, 6.196, 7.469], [2.106, 6.275, 7.499], [6.198, 10.456, 7.598], [2.134, 10.404, 7.674], [0.005, 2.348, 8.73], [4.175, 6.123, 9.092], [8.316, 6.327, 9.07], [8.282, 10.388, 9.267], [4.212, 10.292, 9.312], [4.151, 1.74, 9.185], [4.178, 3.938, 10.174], [8.308, 4.224, 10.275], [8.285, 0.461, 10.46], [4.863, 8.085, 10.432], [7.477, 8.152, 10.531], [2.094, 8.658, 11.306], [6.267, 3.703, 11.647], [2.067, 3.74, 11.643], [4.246, 10.592, 11.789], [8.261, 10.471, 11.913], [2.08, 0.303, 12.494], [6.25, 0.218, 12.493], [6.24, 6.781, 12.637], [4.091, 8.18, 12.868], [0.103, 8.158, 12.89], [2.1, 6.583, 12.912], [2.121, 10.338, 13.091], [6.216, 10.27, 13.205], [4.179, 2.65, 13.287], [8.313, 2.673, 13.305], [4.17, 12.306, 13.824], [0.009, 12.316, 13.857], [6.245, 4.47, 14.002], [2.097, 4.392, 14.051], [4.205, 6.089, 14.778], [-0.019, 6.08, 14.786], [6.241, 1.67, 14.804], [2.096, 1.646, 14.809], [6.239, 8.003, 14.882], [2.1, 8.095, 14.954], [4.192, 9.825, 15.017], [-0.01, 9.819, 15.018], [2.101, 11.396, 15.698], [6.241, 11.44, 15.74], [4.174, 3.54, 15.755], [0.01, 3.54, 15.767], [0.012, 0.678, 16.402], [4.174, 0.69, 16.403], [6.248, 5.622, 16.568], [2.092, 5.627, 16.539], [0.013, 7.662, 16.958], [4.172, 7.658, 16.962], [6.245, 9.231, 17.407], [2.095, 9.261, 17.419], [6.248, 3.013, 17.324], [2.094, 3.017, 17.319], [0.006, 10.795, 17.764], [4.179, 10.807, 17.768], [6.25, 0.392, 18.141], [2.093, 0.385, 18.121], [0.023, 5.322, 18.319], [4.164, 5.318, 18.318], [0.018, 2.428, 18.824], [4.17, 2.43, 18.822], [6.248, 7.039, 19.013], [2.094, 7.046, 19.005], [0.013, 8.651, 19.785], [4.174, 8.652, 19.787], [6.251, 10.529, 19.852], [2.092, 10.534, 19.856], [6.25, 4.29, 19.843], [2.093, 4.293, 19.846], [0.017, 12.406, 19.922], [4.172, 12.408, 19.921], [6.25, 1.554, 20.698], [2.095, 1.552, 20.693], [0.017, 6.163, 20.869], [4.171, 6.163, 20.866], [0.016, 3.269, 21.384], [4.172, 3.27, 21.378], [6.254, 8.205, 21.572], [2.09, 8.205, 21.571], [0.017, 10.258, 21.944], [4.171, 10.256, 21.938], [6.245, 11.816, 22.296], [2.099, 11.817, 22.3], [6.249, 5.574, 22.356], [2.095, 5.574, 22.359], [0.017, 0.944, 22.746], [4.173, 0.958, 22.738], [6.247, 2.971, 23.154], [2.098, 2.969, 23.152], [0.017, 7.903, 23.304], [4.171, 7.901, 23.29]]}}, {"contact_face": "(010)", "contact_strains_percent": [5.4, 3.3], "area_angstrom2": 103.6, "formula": "Al24As54Hf43In25Rh68", "electron_barrier_eV": 0.37, "hole_barrier_eV": 0.99, "interface_energy_J_per_m2": 0.87, "rough_electron_barriers_at_the_semiconductors_upper_and_lower_faces_from_the_field_in_its_middle_eV": [0.2, 0.54], "k_mesh": [4, 2, 1], "largest_force_eV_per_angstrom": 0.088, "relaxation_settled": true, "thickest_mixed_layer_angstrom": 1.5, "contact_atoms": 111, "contact_atoms_over_3.6_angstrom_from_the_semiconductors": 78, "structure_from_the_learned_potential": {"lattice_angstrom": [[4.156, 4.156, 0.0], [-12.467, 12.467, 0.0], [-6.585, 3.823, 43.108]], "species": ["Rh", "Rh", "Rh", "Rh", "Rh", "Rh", "Rh", "Rh", "Hf", "Hf", "Hf", "Hf", "Rh", "Rh", "Rh", "Rh", "Hf", "Hf", "As", "Rh", "Rh", "Hf", "Rh", "As", "As", "As", "As", "As", "Rh", "In", "In", "In", "In", "In", "In", "As", "As", "As", "As", "As", "As", "Al", "Al", "Al", "Al", "Al", "Al", "As", "As", "As", "As", "As", "As", "In", "In", "In", "In", "In", "In", "As", "As", "As", "As", "As", "As", "Al", "Al", "Al", "Al", "Al", "Al", "As", "As", "As", "As", "As", "As", "In", "In", "In", "In", "In", "In", "As", "As", "As", "As", "As", "As", "Al", "Al", "Al", "Al", "Al", "Al", "As", "As", "As", "As", "As", "As", "In", "In", "In", "In", "In", "In", "As", "As", "As", "As", "As", "As", "Al", "Al", "Al", "Al", "Al", "Al", "As", "As", "As", "As", "In", "As", "As", "Hf", "Hf", "Hf", "Hf", "Rh", "Rh", "Rh", "Rh", "Hf", "Hf", "Rh", "Rh", "Rh", "Rh", "Hf", "Hf", "Rh", "Rh", "Rh", "Rh", "Hf", "Hf", "Hf", "Hf", "Rh", "Rh", "Rh", "Rh", "Rh", "Rh", "Rh", "Rh", "Hf", "Hf", "Hf", "Hf", "Rh", "Rh", "Rh", "Rh", "Hf", "Hf", "Hf", "Hf", "Rh", "Rh", "Rh", "Rh", "Rh", "Rh", "Rh", "Rh", "Hf", "Hf", "Hf", "Hf", "Rh", "Rh", "Rh", "Rh", "Rh", "Rh", "Rh", "Rh", "Hf", "Hf", "Hf", "Hf", "Rh", "Rh", "Rh", "Rh", "Hf", "Hf", "Hf", "Hf", "Rh", "Rh", "Rh", "Rh", "Rh", "Rh", "Rh", "Rh", "Hf", "Hf", "Hf", "Hf"], "cartesian_positions_angstrom": [[-1.941, 4.119, -15.801], [-8.31, 10.21, -15.552], [-11.15, 13.506, -15.527], [-5.066, 7.246, -15.423], [-9.113, 15.698, -15.598], [-6.205, 12.314, -15.507], [-2.894, 9.373, -15.445], [0.178, 6.245, -15.426], [-1.358, 1.462, -14.627], [-4.579, 4.643, -14.489], [-3.806, 11.822, -14.263], [-6.629, 14.73, -14.295], [0.568, 3.604, -14.038], [-2.385, 6.34, -13.949], [-6.159, 10.188, -13.81], [-8.273, 12.342, -13.728], [-9.799, 14.501, -13.474], [-4.118, 8.535, -13.383], [-1.786, 3.906, -13.348], [-12.204, 12.502, -13.111], [-6.082, 6.209, -12.881], [0.102, 6.072, -12.862], [-8.727, 9.822, -12.629], [-6.227, 12.243, -12.426], [-6.587, 8.527, -11.95], [-10.038, 12.291, -11.914], [2.152, 4.377, -12.006], [-1.849, 7.945, -11.952], [-3.56, 4.373, -11.851], [-6.144, 6.23, -10.236], [-6.021, 14.343, -10.268], [2.091, 2.134, -10.304], [-6.279, 10.579, -10.199], [-2.267, 2.596, -10.187], [-2.108, 5.845, -10.085], [-0.047, 2.12, -8.753], [-8.229, 14.531, -8.749], [-4.123, 10.408, -8.675], [-4.178, 6.26, -8.523], [-0.037, 6.192, -8.49], [-8.269, 10.401, -8.501], [-4.128, 12.445, -7.236], [-8.312, 12.522, -7.251], [-0.05, 8.31, -7.199], [-4.175, 8.364, -7.241], [0.022, 0.01, -7.37], [0.034, 4.1, -7.223], [-6.226, 12.471, -5.916], [-10.406, 12.488, -5.944], [-2.118, 8.318, -5.885], [-6.23, 8.312, -5.891], [2.136, 4.138, -5.935], [-2.077, 4.142, -5.909], [-6.233, 10.389, -4.298], [-6.233, 14.545, -4.298], [-2.078, 6.233, -4.298], [-6.233, 6.233, -4.298], [2.078, 2.078, -4.298], [2.078, 6.233, -4.298], [-4.156, 10.389, -2.695], [-8.311, 10.389, -2.695], [0.0, 6.233, -2.695], [-4.156, 6.233, -2.695], [-8.311, 14.545, -2.695], [0.0, 2.078, -2.695], [-4.156, 12.467, -1.348], [-8.311, 12.467, -1.348], [0.0, 8.311, -1.348], [-4.156, 8.311, -1.348], [0.0, 0.0, -1.348], [0.0, 4.156, -1.348], [-6.233, 12.467, 0.0], [-10.389, 12.467, 0.0], [-2.078, 8.311, 0.0], [-6.233, 8.311, 0.0], [2.078, 4.156, 0.0], [-2.078, 4.156, 0.0], [-6.233, 10.389, 1.603], [-6.233, 14.545, 1.603], [-2.078, 6.233, 1.603], [-6.233, 6.233, 1.603], [2.078, 2.078, 1.603], [2.078, 6.233, 1.603], [-4.156, 10.389, 3.206], [-8.311, 10.389, 3.206], [0.0, 6.233, 3.206], [-4.156, 6.233, 3.206], [-8.311, 14.545, 3.206], [0.0, 2.078, 3.206], [-4.156, 12.467, 4.554], [-8.311, 12.467, 4.554], [0.0, 8.311, 4.554], [-4.156, 8.311, 4.554], [0.0, 0.0, 4.554], [0.0, 4.156, 4.554], [-6.245, 12.5, 5.868], [-10.384, 12.448, 5.876], [-2.071, 8.273, 5.964], [-6.232, 8.276, 5.903], [2.078, 4.142, 5.891], [-2.085, 4.188, 6.007], [-6.28, 10.408, 7.39], [-10.32, 14.518, 7.443], [-6.275, 14.549, 7.473], [-6.208, 6.21, 7.535], [2.065, 6.186, 7.512], [-2.162, 6.27, 7.691], [-4.225, 10.555, 8.996], [0.086, 1.77, 9.008], [-8.338, 10.487, 9.016], [-8.308, 14.516, 9.147], [0.045, 6.05, 9.221], [-4.266, 6.402, 9.303], [0.165, 3.812, 10.217], [-4.272, 12.593, 10.305], [-4.477, 8.601, 10.388], [-8.3, 12.47, 10.454], [-12.329, 12.339, 10.588], [0.853, 6.485, 11.524], [2.121, 4.253, 11.716], [-2.444, 8.37, 11.803], [-6.178, 12.469, 11.785], [-6.68, 8.59, 12.01], [-4.446, 5.659, 11.958], [-10.305, 12.285, 12.095], [-1.276, 3.695, 12.202], [-1.672, 6.068, 13.262], [-7.969, 11.23, 13.256], [1.19, 2.222, 13.304], [-4.458, 8.484, 13.434], [-6.18, 14.245, 13.482], [-6.62, 6.551, 13.58], [-3.529, 3.675, 13.581], [3.87, 4.1, 13.511], [-4.809, 11.79, 14.281], [1.595, 5.456, 14.37], [-0.666, 3.478, 14.603], [-10.178, 12.581, 14.72], [-6.819, 9.375, 14.563], [-3.789, 6.374, 14.852], [-1.681, 8.544, 15.066], [-8.18, 14.513, 15.106], [-7.097, 12.108, 15.543], [-0.673, 6.146, 15.663], [1.94, 3.14, 15.636], [-4.137, 9.552, 15.71], [-9.16, 10.38, 16.142], [0.149, 1.121, 16.175], [-2.733, 4.219, 16.231], [-6.018, 7.398, 16.224], [-7.264, 15.467, 17.28], [1.834, 5.772, 17.073], [-0.912, 9.261, 17.308], [-4.482, 12.065, 16.997], [-9.36, 13.334, 17.253], [-0.273, 3.729, 17.374], [-3.002, 7.219, 17.281], [-6.529, 9.928, 17.335], [-6.999, 12.499, 18.264], [2.28, 3.252, 18.328], [-0.711, 6.273, 18.351], [-3.969, 9.495, 18.341], [-9.169, 10.204, 18.77], [-0.03, 1.111, 18.815], [-2.868, 3.929, 18.834], [-6.289, 7.307, 18.81], [-10.149, 12.568, 19.629], [-0.618, 3.357, 20.13], [-3.861, 6.337, 19.6], [-6.913, 9.577, 20.045], [-8.047, 14.66, 19.73], [1.408, 5.368, 19.934], [-1.757, 8.452, 19.765], [-4.89, 11.625, 19.877], [-7.878, 11.957, 20.836], [1.733, 2.371, 20.888], [-1.614, 5.712, 20.884], [-4.52, 8.586, 20.838], [-5.916, 13.786, 21.315], [3.563, 4.353, 21.36], [0.372, 7.532, 21.363], [-2.701, 10.569, 21.316], [-10.508, 12.211, 22.287], [-1.436, 2.54, 22.455], [-4.287, 5.922, 22.243], [-7.742, 8.752, 22.368], [-8.433, 14.286, 22.54], [0.66, 4.636, 22.502], [-2.214, 7.99, 22.546], [-5.676, 10.81, 22.378], [-7.989, 11.718, 23.474], [1.469, 2.268, 23.539], [-1.718, 5.428, 23.522], [-4.793, 8.485, 23.443], [-5.795, 14.078, 23.955], [3.775, 4.462, 24.022], [0.462, 7.74, 24.006], [-2.433, 10.663, 23.923], [-8.063, 14.633, 25.159], [1.431, 5.407, 24.892], [-1.854, 8.384, 25.137], [-4.83, 11.683, 24.637], [-10.139, 12.61, 25.097], [-0.633, 3.335, 24.953], [-3.872, 6.297, 25.015], [-6.99, 9.52, 24.908], [-7.059, 12.304, 26.001], [2.123, 3.105, 26.175], [-0.868, 6.102, 26.15], [-4.207, 9.449, 25.939], [-9.094, 10.503, 26.533], [0.2, 1.112, 26.658], [-2.847, 4.183, 26.635], [-5.968, 7.382, 26.435]]}, "structure_relaxed_in_r2scan": {"lattice_angstrom": [[4.156, 4.156, 0.0], [-12.467, 12.467, 0.0], [-6.573, 3.864, 43.085]], "species": ["Rh", "Rh", "Rh", "Rh", "Rh", "Rh", "Rh", "Rh", "Hf", "Hf", "Hf", "Hf", "Rh", "Rh", "Rh", "Rh", "Hf", "Hf", "As", "Rh", "Rh", "Hf", "Rh", "As", "As", "As", "As", "As", "Rh", "In", "In", "In", "In", "In", "In", "As", "As", "As", "As", "As", "As", "Al", "Al", "Al", "Al", "Al", "Al", "As", "As", "As", "As", "As", "As", "In", "In", "In", "In", "In", "In", "As", "As", "As", "As", "As", "As", "Al", "Al", "Al", "Al", "Al", "Al", "As", "As", "As", "As", "As", "As", "In", "In", "In", "In", "In", "In", "As", "As", "As", "As", "As", "As", "Al", "Al", "Al", "Al", "Al", "Al", "As", "As", "As", "As", "As", "As", "In", "In", "In", "In", "In", "In", "As", "As", "As", "As", "As", "As", "Al", "Al", "Al", "Al", "Al", "Al", "As", "As", "As", "As", "In", "As", "As", "Hf", "Hf", "Hf", "Hf", "Rh", "Rh", "Rh", "Rh", "Hf", "Hf", "Rh", "Rh", "Rh", "Rh", "Hf", "Hf", "Rh", "Rh", "Rh", "Rh", "Hf", "Hf", "Hf", "Hf", "Rh", "Rh", "Rh", "Rh", "Rh", "Rh", "Rh", "Rh", "Hf", "Hf", "Hf", "Hf", "Rh", "Rh", "Rh", "Rh", "Hf", "Hf", "Hf", "Hf", "Rh", "Rh", "Rh", "Rh", "Rh", "Rh", "Rh", "Rh", "Hf", "Hf", "Hf", "Hf", "Rh", "Rh", "Rh", "Rh", "Rh", "Rh", "Rh", "Rh", "Hf", "Hf", "Hf", "Hf", "Rh", "Rh", "Rh", "Rh", "Hf", "Hf", "Hf", "Hf", "Rh", "Rh", "Rh", "Rh", "Rh", "Rh", "Rh", "Rh", "Hf", "Hf", "Hf", "Hf"], "cartesian_positions_angstrom": [[-1.929, 4.123, -15.778], [-8.334, 10.171, -15.585], [-11.137, 13.463, -15.499], [-5.095, 7.215, -15.356], [-9.141, 15.662, -15.605], [-6.245, 12.247, -15.395], [-2.937, 9.273, -15.377], [0.133, 6.202, -15.397], [-1.414, 1.463, -14.612], [-4.557, 4.58, -14.46], [-3.78, 11.735, -14.29], [-6.683, 14.742, -14.329], [0.591, 3.576, -14.064], [-2.45, 6.393, -13.942], [-6.173, 10.003, -13.828], [-8.454, 12.313, -13.7], [-9.819, 14.506, -13.42], [-4.124, 8.452, -13.265], [-1.772, 3.841, -13.323], [-12.191, 12.496, -13.169], [-6.081, 6.187, -12.833], [0.024, 5.98, -12.814], [-8.785, 9.699, -12.772], [-6.31, 12.132, -12.569], [-6.694, 8.462, -11.901], [-10.182, 12.427, -11.759], [2.173, 4.403, -11.999], [-1.75, 7.958, -11.911], [-3.522, 4.434, -11.849], [-6.128, 6.227, -10.203], [-5.955, 14.364, -10.353], [2.108, 2.217, -10.226], [-6.259, 10.557, -10.246], [-2.282, 2.608, -10.22], [-2.076, 5.89, -10.078], [-0.068, 2.141, -8.728], [-8.166, 14.55, -8.752], [-4.125, 10.417, -8.66], [-4.155, 6.251, -8.494], [-0.026, 6.213, -8.45], [-8.247, 10.417, -8.511], [-4.124, 12.468, -7.241], [-8.306, 12.54, -7.273], [-0.037, 8.304, -7.173], [-4.172, 8.369, -7.24], [0.046, 0.019, -7.372], [0.039, 4.118, -7.21], [-6.224, 12.474, -5.912], [-10.389, 12.493, -5.93], [-2.118, 8.322, -5.869], [-6.227, 8.315, -5.881], [2.149, 4.139, -5.922], [-2.069, 4.148, -5.88], [-6.233, 10.389, -4.298], [-6.233, 14.545, -4.298], [-2.078, 6.233, -4.298], [-6.233, 6.233, -4.298], [2.078, 2.078, -4.298], [2.078, 6.233, -4.298], [-4.156, 10.389, -2.695], [-8.311, 10.389, -2.695], [0.0, 6.233, -2.695], [-4.156, 6.233, -2.695], [-8.311, 14.545, -2.695], [0.0, 2.078, -2.695], [-4.156, 12.467, -1.348], [-8.311, 12.467, -1.348], [0.0, 8.311, -1.348], [-4.156, 8.311, -1.348], [0.0, 0.0, -1.348], [0.0, 4.156, -1.348], [-6.233, 12.467, 0.0], [-10.389, 12.467, 0.0], [-2.078, 8.311, 0.0], [-6.233, 8.311, 0.0], [2.078, 4.156, 0.0], [-2.078, 4.156, 0.0], [-6.233, 10.389, 1.603], [-6.233, 14.545, 1.603], [-2.078, 6.233, 1.603], [-6.233, 6.233, 1.603], [2.078, 2.078, 1.603], [2.078, 6.233, 1.603], [-4.156, 10.389, 3.206], [-8.311, 10.389, 3.206], [0.0, 6.233, 3.206], [-4.156, 6.233, 3.206], [-8.311, 14.545, 3.206], [0.0, 2.078, 3.206], [-4.156, 12.467, 4.554], [-8.311, 12.467, 4.554], [0.0, 8.311, 4.554], [-4.156, 8.311, 4.554], [0.0, 0.0, 4.554], [0.0, 4.156, 4.554], [-6.243, 12.492, 5.864], [-10.384, 12.454, 5.867], [-2.075, 8.278, 5.95], [-6.234, 8.282, 5.901], [2.078, 4.142, 5.878], [-2.081, 4.202, 5.99], [-6.269, 10.409, 7.416], [-10.34, 14.523, 7.449], [-6.264, 14.551, 7.47], [-6.202, 6.212, 7.541], [2.062, 6.191, 7.499], [-2.165, 6.278, 7.707], [-4.214, 10.554, 9.012], [0.063, 1.78, 9.008], [-8.34, 10.475, 9.024], [-8.306, 14.534, 9.118], [0.055, 6.052, 9.203], [-4.276, 6.395, 9.31], [0.166, 3.828, 10.215], [-4.271, 12.587, 10.337], [-4.463, 8.59, 10.404], [-8.286, 12.49, 10.424], [-12.334, 12.337, 10.598], [0.85, 6.432, 11.534], [2.119, 4.181, 11.718], [-2.399, 8.239, 11.761], [-6.199, 12.478, 11.78], [-6.672, 8.704, 12.015], [-4.453, 5.677, 12.003], [-10.281, 12.318, 12.043], [-1.278, 3.635, 12.183], [-1.649, 6.038, 13.261], [-7.967, 11.198, 13.257], [1.06, 2.207, 13.288], [-4.418, 8.49, 13.394], [-6.223, 14.311, 13.425], [-6.6, 6.629, 13.565], [-3.503, 3.659, 13.56], [3.916, 4.061, 13.462], [-4.747, 11.875, 14.235], [1.652, 5.482, 14.379], [-0.668, 3.56, 14.622], [-10.147, 12.613, 14.618], [-6.73, 9.444, 14.57], [-3.825, 6.346, 14.81], [-1.725, 8.515, 15.008], [-8.184, 14.481, 15.125], [-7.064, 12.127, 15.53], [-0.654, 6.175, 15.69], [1.958, 3.129, 15.622], [-4.128, 9.597, 15.685], [-9.173, 10.416, 16.131], [0.199, 1.099, 16.184], [-2.767, 4.251, 16.243], [-6.016, 7.387, 16.192], [-7.317, 15.412, 17.304], [1.844, 5.755, 17.056], [-0.986, 9.197, 17.301], [-4.494, 12.072, 16.997], [-9.413, 13.266, 17.211], [-0.258, 3.737, 17.355], [-3.061, 7.176, 17.233], [-6.528, 9.944, 17.309], [-7.013, 12.519, 18.258], [2.292, 3.234, 18.318], [-0.744, 6.277, 18.347], [-3.958, 9.469, 18.317], [-9.125, 10.192, 18.74], [-0.064, 1.165, 18.797], [-2.826, 3.895, 18.812], [-6.314, 7.349, 18.766], [-10.237, 12.497, 19.587], [-0.551, 3.434, 20.188], [-3.948, 6.249, 19.534], [-6.818, 9.665, 20.07], [-8.091, 14.622, 19.765], [1.448, 5.398, 19.901], [-1.807, 8.407, 19.776], [-4.826, 11.696, 19.841], [-7.908, 11.987, 20.838], [1.758, 2.35, 20.892], [-1.675, 5.736, 20.882], [-4.494, 8.532, 20.831], [-5.883, 13.78, 21.32], [3.548, 4.371, 21.374], [0.374, 7.515, 21.363], [-2.721, 10.584, 21.299], [-10.504, 12.212, 22.276], [-1.409, 2.573, 22.476], [-4.292, 5.928, 22.238], [-7.67, 8.822, 22.365], [-8.432, 14.288, 22.558], [0.69, 4.687, 22.462], [-2.209, 8.0, 22.547], [-5.598, 10.865, 22.332], [-7.949, 11.708, 23.454], [1.445, 2.295, 23.529], [-1.712, 5.397, 23.51], [-4.802, 8.505, 23.43], [-5.822, 14.113, 23.946], [3.812, 4.421, 24.013], [0.397, 7.756, 23.983], [-2.413, 10.63, 23.897], [-8.125, 14.557, 25.24], [1.483, 5.461, 24.835], [-1.952, 8.315, 25.2], [-4.737, 11.778, 24.574], [-10.132, 12.602, 25.071], [-0.612, 3.352, 24.989], [-3.913, 6.262, 24.994], [-6.952, 9.578, 24.917], [-6.994, 12.282, 26.004], [2.053, 3.091, 26.147], [-0.885, 6.024, 26.107], [-4.25, 9.531, 25.934], [-9.088, 10.522, 26.517], [0.184, 1.082, 26.626], [-2.869, 4.176, 26.619], [-5.951, 7.384, 26.409]]}}], "notes_on_the_results": {"notes": ["in cells 1 and 2 the two interfaces together are rich in the semiconductor's anions, as the search could choose among a face's endings and add atoms; a real contact with fewer to draw on could have another barrier", "the search could add or remove atoms at the chemical potentials given, as if from a reservoir, and the interface energy includes what that gained; had the two crystals been their only source, with pure elements left over or the alloy's proportions shifted, the same cells would give 1.24 J/m², or less if those elements reacted in turn", "along (001) this ordered alloy is a stack of pure planes, and the search tried only three of each face's four endings, so which parent compound's layer meets the contact, and a surplus of up to a plane, may come from that limit or from only a slight preference"]}, "run_times": ["structure search with the learned potential PET-MAD, 2 runs (197 to 214 atoms): 1,269 to 1,502 s each on 16 vCPUs (AMD EPYC).", "r²SCAN relaxation in our DFT code, 2 runs (197 to 214 atoms): 517 to 877 s each on 60 vCPUs (Intel Xeon).", "r²SCAN single point in our DFT code (197 atoms): 1,177 s on 60 vCPUs (Intel Xeon).", "r²SCAN single point in our DFT code (214 atoms): 666 s on 60 vCPUs (Intel Xeon)."]}